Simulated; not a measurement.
{"material": "amorphous Si₃₂Te₆₃Se₅", "nominal_atomic_percent": {"Se": 5.0, "Si": 32.0, "Te": 63.0}, "how_its_cells_were_made": "A learned potential (a NEP) cooled 6 melts of about 100 atoms (starting temperature 1200 K) at 0.7 K/ps, under 0.3 GPa, and another, PET-MAD, annealed them. VASP, in r²SCAN+rVV10 without spin, then relaxed each glass's atoms and volume at 0 K. The melts were cooled under a load, which was chosen to bring six trial glasses near their measured densities. So fast a quench leaves more disorder than a real glass has, and the composition may really crystallise or unmix.", "cell": "Number 4 of 6. One cell's values scatter about the glass's.", "atoms_in_the_cell": {"Se": 5, "Si": 32, "Te": 63}, "structure": {"method": "A learned potential's quench, last relaxed in r²SCAN+rVV10 by our DFT code.", "cubic_cell_side_angstrom": 15.287, "positions_angstrom": {"Se": [[13.92, 10.82, 8.93], [10.48, 9.89, 7.58], [6.73, 14.38, 0.6], [13.61, 5.64, 4.89], [8.38, 11.66, 12.33]], "Si": [[2.75, 13.37, 4.4], [12.67, 3.57, 5.07], [8.06, 13.43, 10.88], [10.19, 13.88, 4.59], [13.87, 1.14, 11.14], [6.12, 14.27, 13.68], [14.26, 2.41, 7.55], [10.16, 7.12, 12.77], [0.47, 6.62, 11.28], [10.77, 10.86, 5.48], [11.6, 8.95, 4.45], [7.78, 4.15, 14.18], [6.22, 11.98, 13.02], [4.65, 15.0, 7.3], [4.53, 9.81, 4.92], [13.64, 7.6, 11.05], [12.68, 9.25, 7.81], [8.11, 6.08, 10.34], [4.43, 4.29, 14.6], [13.98, 12.55, 13.58], [10.03, 5.69, 3.2], [15.16, 5.51, 3.19], [13.93, 9.93, 11.03], [12.98, 14.04, 15.13], [6.72, 1.29, 1.33], [5.94, 13.3, 9.82], [0.42, 4.41, 10.49], [2.18, 4.29, 13.86], [5.94, 5.27, 8.22], [2.28, 7.6, 3.88], [7.39, 6.18, 0.08], [0.77, 12.84, 1.4]], "Te": [[1.87, 8.23, 9.94], [11.65, 0.1, 11.78], [6.96, 0.47, 3.7], [3.68, 14.97, 13.65], [15.02, 10.98, 0.03], [8.75, 8.15, 14.57], [4.65, 11.53, 11.09], [14.68, 0.32, 8.9], [2.84, 0.07, 2.94], [10.66, 3.25, 3.56], [2.18, 5.07, 4.17], [12.61, 6.96, 13.29], [14.24, 4.05, 1.29], [0.46, 13.33, 11.96], [7.56, 5.88, 2.58], [1.29, 2.86, 0.5], [0.25, 0.61, 12.91], [5.33, 1.86, 5.98], [11.69, 6.44, 1.48], [2.34, 9.09, 5.97], [8.39, 4.59, 8.37], [1.09, 6.57, 13.75], [9.45, 8.19, 10.61], [11.5, 9.16, 1.95], [2.3, 14.11, 6.78], [12.79, 6.91, 8.8], [4.97, 12.18, 4.06], [4.79, 0.29, 9.77], [1.0, 11.69, 3.62], [6.22, 12.99, 7.33], [14.65, 14.89, 1.53], [12.31, 12.84, 5.46], [6.51, 9.04, 6.31], [3.28, 13.26, 0.74], [11.91, 3.35, 7.49], [10.16, 7.05, 5.33], [8.82, 2.42, 0.36], [0.24, 7.9, 2.43], [4.19, 3.52, 8.1], [10.6, 0.3, 8.33], [12.22, 11.08, 12.52], [5.54, 6.45, 6.03], [4.72, 2.87, 1.44], [3.08, 10.59, 14.86], [9.98, 13.09, 9.31], [2.48, 3.39, 11.51], [11.96, 0.94, 14.37], [1.04, 10.01, 11.91], [0.63, 4.27, 7.98], [11.12, 12.65, 0.88], [9.16, 0.48, 5.96], [14.5, 1.8, 5.09], [7.81, 0.25, 12.26], [8.71, 11.81, 4.44], [10.43, 14.91, 2.29], [4.43, 8.38, 2.84], [13.46, 3.62, 11.34], [9.42, 4.7, 12.25], [4.98, 6.73, 14.85], [5.85, 10.5, 15.0], [13.87, 9.13, 5.59], [5.88, 3.28, 12.81], [5.7, 6.67, 10.34]]}}, "density": {"method": "The volume that VASP's r²SCAN+rVV10 gave after the learned potential's quench.", "known_error": "It was about 4% under the measured density in 32 chalcogenide glasses and films.", "g_per_cm3": 4.34}, "thermal_conductivity": {"method": "Calculated by the harmonic theory of Allen and Feldman, in r²SCAN+rVV10 without spin, by our plane-wave PAW DFT code. That relaxed the cell's atoms again at its volume, to 0.003 eV/Å, and found its force constants by perturbation theory, at 300 eV and Γ. They were interpolated to 4×4×4 wavevectors, with the long-ranged forces of the Born charges. A mode's diffusivity sums its couplings to the others by the heat flux, and we gave that sum's delta function a Gaussian's standard deviation of 0.34 meV, which is four spacings of the lower half of the modes. The modes have Bose–Einstein statistics, and the structure is frozen at every temperature. Anharmonicity, the long free paths of sound waves, any electrons' heat and a film's interfaces are left out.", "known_error": "It usually reads low, and it failed its check on changes. For about 35 chalcogenide glasses and films at room temperature, it gave a median of about 0.75 of the measured value, and 0.6 to 1.15 for eight in ten. Most bulk selenides read about 0.7, as did Ge₂Sb₂Te₅, the best-measured film, while one laboratory's films and two Te-rich glasses mostly read high. It followed the changes among bulk Ge–Ga–Se glasses, but among like tellurides it did worse than assuming none. Other temperatures are unchecked, and many such glasses soften or crystallise below 600 K.", "at_300_k_w_per_m_k": 0.123, "along_x_y_and_z_at_300_k_w_per_m_k": [0.116, 0.106, 0.148], "by_temperature_w_per_m_k": {"100 K": 0.11, "150 K": 0.116, "200 K": 0.12, "250 K": 0.122, "300 K": 0.123, "400 K": 0.125, "500 K": 0.125, "600 K": 0.126}}, "dielectric_response": {"method": "Perturbation theory in r²SCAN+rVV10 by our DFT code, on one shifted k-point, with the ions' part from the harmonic modes at Γ. One soft mode can dominate that part in a cell.", "known_error": "These weren't checked against measurements, and defect levels in a quenched cell's gap can inflate them. In 99 chalcogenide cells the electronic constant was a median 6% above that of a method in VASP, and the static one 9%. In this cell, the program warned that the k-points may be too few for this response.", "electronic_dielectric_constant": 8.57, "static_dielectric_constant": 11.2, "mean_born_charges_e": {"Se": -1.58, "Si": 1.8, "Te": -0.79}}, "run_times": ["r²SCAN+rVV10 relaxation, perturbation theory with a field and Allen–Feldman sums in our DFT code (100 atoms): 2,482 s on 16 vCPUs (AMD EPYC)."]}